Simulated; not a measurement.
{"formula": "HfAg", "space_group": "P4/nmm", "property": "relaxed structure and ground state", "method": {"name": "r²SCANh", "program": "dft", "in_general": "The crystal is relaxed with density functional theory in a plane-wave PAW code, using r²SCANh, a hybrid of r²SCAN with a tenth of exact exchange, with spin. DFT starts from a learned potential's guess (PET-MAD or PET-OMat) where that lies near the starting structure, and from the starting structure too where the guess goes far. A few collinear magnetic orders are tried wherever a moment survives, and the relaxation keeps the starting symmetry unless such an order lowers it. All this is at 0 K, for perfectly ordered crystals, without zero-point energy, spin–orbit coupling, a Hubbard U or long-range dispersion forces. Here r²SCAN relaxes each crystal first and searches its magnetic orders. r²SCANh then relaxes it again on a coarser k-mesh, and its energy is corrected to the usual mesh by the change that r²SCAN shows between the two. That leaves an error of about 2 meV per atom in an insulator, and up to 20 in a metal. Where both functionals give a crystal no moments and a gap of over 0.15 eV, and r²SCAN shows that the coarser mesh displaces its structure, that is corrected in the same way."}, "notes": ["r²SCANh began from r²SCAN's result, and ran on a coarser k-mesh. Its energy is corrected to the usual mesh by the change that r²SCAN shows between the two, which in a metal leaves it uncertain by 5 to 20 meV per atom."], "values": {"volume_Å3_per_atom": 19.35, "density_g_per_cm3": 12.28, "formation_energy_eV_per_atom": -0.108, "band_gap_eV": 0.0, "magnetic_order": "none"}, "structure": {"origin_choice": 2, "cell": {"a": 3.426, "c": 6.596}, "sites": [["Hf", "2c", 0.25, 0.25, 0.1422], ["Ag", "2c", 0.25, 0.25, 0.6145]], "relaxed_in": "r²SCANh", "starting_structure": "a calculated one from the Materials Project", "before_relaxation": {"space_group": "P4/nmm", "origin_choice": 2, "cell": {"a": 3.422, "c": 6.572}, "sites": [["Hf", "2c", 0.25, 0.25, 0.1415], ["Ag", "2c", 0.25, 0.25, 0.6159]]}}, "notes_on_the_results": {"notes": ["Relaxed HfAg: space group P4/nmm, 4 atoms in the primitive cell, 19.35 Å³ per atom, 12.28 g/cm³", "Neighbours: Hf has 6 Ag (4 at 2.91, 1 at 3.11 and 1 at 3.48 Å) and 8 Hf (4 at 3.06 and 4 at 3.43 Å). Ag has 4 Ag at 2.85 Å and 6 Hf (4 at 2.91, 1 at 3.11 and 1 at 3.48 Å) [4 more Ag at 3.43 Å].", "Formation energy: −0.108 eV per atom, from hcp Hf (space group P6_3/mmc) and fcc Ag (space group Fm-3m).", "Magnetism: no moments. No lower state with moments came from a search in r²SCAN.", "r²SCAN had relaxed the crystal to 19.31 Å³ per atom.", "Band gap (r²SCANh): none, so it is a metal."]}, "run_times": {"this_calculation": ["r²SCAN single point, 6 runs (4 atoms): from 6 s (400 k-points, light settings) to 14 s (2,700 k-points) on 4 vCPUs, summing to 54 s.", "r²SCAN relaxation (4 atoms, 486 k-points, 5 steps): 13 s on 4 vCPUs (AMD EPYC).", "r²SCAN relaxation (4 atoms, 2,700 k-points, 5 steps): 14 s on 16 vCPUs (AMD EPYC).", "r²SCANh relaxation (4 atoms, 405 k-points, 4 steps): 1.8 min on 16 vCPUs (AMD EPYC).", "Together these used 37 vCPU-minutes."]}}